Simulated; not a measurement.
{"formula": "RbNaSeO3", "space_group": "P-3m1", "property": "effective masses", "method": {"name": "r²SCAN without spin–orbit coupling or phonons, as the bare bands' conductivity masses, averaged over each edge's carriers at 300 K", "program": "The DFT code and BoltzTraP2 26.3.1", "known_error": "We have no test on bands as narrow as its holes', whose masses depend strongly on the functional, and whose real carriers often hop as small polarons, while in our tests the electrons' masses of 12 semiconductors were 8% off HSE06's."}, "notes": ["A carrier's mass is the harmonic mean over directions.", "The distance to the next band is the least at one k-point, among the states within 0.1 eV of the edge.", "Coordinates of k are in the reciprocal axes of the conventional cell.", "The remaining notes are on the crystal's structure and ground state.", "The gap in r²SCAN is typically 20 to 30% too narrow, by our tests."], "structure": {"cell": {"a": 5.862, "c": 6.739}, "sites": [["Rb", "2d", "1/3", "2/3", 0.1475], ["Na", "1a", 0, 0, 0], ["Na", "1b", 0, 0, 0.5], ["Se", "2d", "1/3", "2/3", 0.652], ["O", "6i", 0.1812, 0.8188, 0.7577]], "relaxed_in": "r²SCAN", "starting_structure": "a calculated one, made by putting other elements into a structure from the Materials Project or the Crystallography Open Database and relaxing it with the learned potential PET-OMat"}, "values": {"electron_mass_mₑ": 1.2, "electron_masses_by_direction_mₑ": {"in the ab plane": 1.2, "along c": 1.4}, "electron_density_of_states_mass_mₑ": 1.9, "effective_density_of_conduction_states_at_300_K_per_cm3": 6.5e+19, "conduction_bottom_at": "K", "distance_to_the_next_conduction_band_eV": 0.89, "hole_mass_mₑ": 4.6, "hole_masses_by_direction_mₑ": {"in the ab plane": 40, "along c": 1.7}, "hole_density_of_states_mass_mₑ": 14, "effective_density_of_valence_states_at_300_K_per_cm3": 1.3e+21, "valence_top_at": "near k = (0.17, 0.17, 0.5)", "distance_to_the_next_valence_band_eV": 0.0}, "ground_state": {"method": "r²SCAN", "program": "dft", "energy_above_hull_meV_per_atom": 2, "magnetic_order": "none"}, "run_times": {"this_property": ["r²SCAN single point with band energies, 2 runs (12 atoms, 4×4×4 k-mesh): 7 s (bands at 1 k-point) and 9 s (bands at 38 k-points) on 4 vCPUs (AMD EPYC).", "r²SCAN single point with band energies, 4 runs (12 atoms, 4×4×4 k-mesh): from 7 s (bands at 229 k-points) to 11 s (bands at 320 k-points) on 16 vCPUs (AMD EPYC), summing to 35 s.", "BoltzTraP2, band interpolation and Boltzmann transport (12 atoms, 6 bands, 403 irreducible k-points): 6 s on 4 vCPUs (Intel Xeon).", "Together these used 11 vCPU-minutes."]}}